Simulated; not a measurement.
{"formula": "BaMoSbO6", "space_group": "P312", "property": "lattice thermal conductivity", "of": {"temperature_K": 300}, "method": {"name": "the phonons' Boltzmann equation with three-phonon, four-phonon and isotope scattering but none by spins, and wave-like tunnelling between branches, on forces from r²SCAN+U", "program": "The DFT code, phono3py 4.13 and FourPhonon 1.3, with our own scripts for the force constants", "known_error": "In our test of r²SCAN near 300 K on 44 crystals that are bonded in three dimensions, it lay typically 13% above single crystals' measured values and 50% above polycrystals', and one in ten was off by a factor of 2. None of those was a metal or a magnet, or held hydrogen."}, "notes": ["The crystal is taken as perfectly ordered, and any mixing of its elements on one kind of site, as in a solid solution, would usually lower the conductivity, and greatly if their masses differ widely.", "The conductivity is a mean over directions, for the perfect lattice as it is at 0 K, whether or not that survives to this temperature.", "The force constants were fitted to the forces in 78 randomly displaced supercells, with Born charges found by perturbation theory with PBEsol+U, on the crystal as relaxed in that, with a U of 4.38 eV on Mo.", "The strongest bonds set the cubic forces' share, which says little of a loosely held atom.", "The carriers' medians are weighted by the heat that each mode carries, and that of the free path needn't be the product of the other two. These medians follow whichever modes still carry the heat, so more scattering can raise them.", "The carriers' speed along a direction is only its part that way, and the figures that name no direction are of the mean.", "Branches are counted from the lowest at each wavevector.", "The phonons' mesh has 1,089 wavevectors, and a listed mode's share of the heat is that of all its equivalent wavevectors together. The modes nearest Γ also stand for the longer waves that the mesh misses, so their shares, and those of the lowest frequencies, depend on the mesh.", "Tunnelling between branches is in the conductivity, and is left out of the shares of the heat and of the medians.", "The heat capacity and the diffusivity too are the vibrations' alone.", "Wavevectors q are in the reciprocal axes of the conventional cell.", "The values leave out spin–orbit coupling.", "The remaining notes are on the crystal's structure and ground state.", "The gap in r²SCAN+U may be too narrow, but a U on Mo or W can also open a gap in a crystal that is really a metal.", "r²SCAN+U can choose the wrong magnetic order, or give one to a crystal that really has none.", "A U can give moments to a compound with one d electron that really has none, as it does the metal SrVO₃, and VO₂, whose ions really pair."], "caution": "Some of these results are doubtful; see the notes after them.", "structure": {"cell": {"a": 5.363, "c": 5.655}, "sites": [["Ba", "1a", 0, 0, 0], ["Mo", "1d", "1/3", "2/3", 0.5], ["Sb", "1f", "2/3", "1/3", 0.5], ["O", "6l", 0.0018, 0.4016, 0.6978]], "relaxed_in": "r²SCAN+U (U = 2.7 eV on Mo)", "starting_structure": "a calculated one from the Alexandria database"}, "values": {"conductivity_W_per_m_K": 3.3, "conductivity_by_axis_W_per_m_K": {"a": 4.0, "b": 4.0, "c": 2.0}, "isotopically_pure_conductivity_W_per_m_K": 3.3, "conductivity_in_100_nm_grains_W_per_m_K": 2.6, "conductivity_by_axis_within_one_100_nm_grain_W_per_m_K": {"a": 3.2, "b": 3.2, "c": 1.4}, "frequency_below_which_heat_is_carried_in_100_nm_grains_cm-1": {"50%": 62, "90%": 264}, "percent_of_heat_by_the_lowest_three_branches_in_100_nm_grains": 65, "lattice_thermal_diffusivity_mm2_per_s": 1.6, "isochoric_heat_capacity_MJ_per_m3_K": 2.02, "heat_carriers": {"median_free_path_nm": 14, "median_speed_km_per_s": 2.5, "median_lifetime_ps": 6.4, "percent_of_heat_capacity_that_carries_half_the_heat": 2.3}, "heat_carriers_along_the_best_direction": {"median_speed_km_per_s": 2.0, "median_lifetime_ps": 5.9, "percent_of_heat_capacity_that_carries_half_the_heat": 1.6}, "heat_carriers_along_the_worst_direction": {"median_speed_km_per_s": 1.7, "median_lifetime_ps": 9.7, "percent_of_heat_capacity_that_carries_half_the_heat": 0.5}, "frequency_below_which_heat_is_carried_cm-1": {"50%": 54, "90%": 226}, "percent_of_heat_by_frequency_cm-1": {"0 to 50": 45, "50 to 100": 32, "100 to 150": 9, "150 to 200": 3, "200 to 250": 2, "250 to 300": 4, "300 to 350": 2, "over 350": 4}, "percent_of_heat_by_branch": {"1": 22, "2": 21, "3": 28, "4": 3, "5": 3, "6": 4, "7 to 27": 19}, "modes_that_carry_the_most_heat": [{"branch": 3, "at": "q = (1/11, 0, 0)", "equivalent_wavevectors": 6, "frequency_cm-1": 40, "speed_km_per_s": 6.0, "lifetime_ps": 24, "percent_of_heat": 7.8}, {"branch": 3, "at": "q = (1/11, 0, 1/9)", "equivalent_wavevectors": 12, "frequency_cm-1": 46, "speed_km_per_s": 5.3, "lifetime_ps": 10, "percent_of_heat": 4.8}, {"branch": 3, "at": "q = (0, 0, 1/9)", "equivalent_wavevectors": 2, "frequency_cm-1": 27, "speed_km_per_s": 4.0, "lifetime_ps": 62, "percent_of_heat": 3.4}, {"branch": 2, "at": "q = (1/11, 0, 1/9)", "equivalent_wavevectors": 12, "frequency_cm-1": 26, "speed_km_per_s": 2.7, "lifetime_ps": 28, "percent_of_heat": 3.4}, {"branch": 1, "at": "q = (1/11, 0, 1/9)", "equivalent_wavevectors": 12, "frequency_cm-1": 23, "speed_km_per_s": 3.0, "lifetime_ps": 16, "percent_of_heat": 2.3}, {"branch": 3, "at": "q = (1/11, 1/11, 0)", "equivalent_wavevectors": 6, "frequency_cm-1": 66, "speed_km_per_s": 4.4, "lifetime_ps": 9.4, "percent_of_heat": 1.3}, {"branch": 1, "at": "q = (1/11, 0, 0)", "equivalent_wavevectors": 6, "frequency_cm-1": 12, "speed_km_per_s": 1.7, "lifetime_ps": 41, "percent_of_heat": 1.1}, {"branch": 3, "at": "q = (1/11, 0, 2/9)", "equivalent_wavevectors": 12, "frequency_cm-1": 59, "speed_km_per_s": 3.7, "lifetime_ps": 6.0, "percent_of_heat": 1.1}], "heat_capacity_weighted_anharmonic_linewidth_percent_of_frequency": 2.6, "cubic_forces_at_classical_thermal_displacements_percent_of_harmonic": 15, "four_phonon_percent_of_heat_carrying_phonons_scattering": 7, "tunnelling_percent_of_conductivity": 8}, "ground_state": {"method": "r²SCAN+U", "program": "dft", "energy_above_hull_meV_per_atom": 70, "magnetic_order": "antiferromagnetic"}, "notes_on_the_results": {"notes": ["The forces are those of the antiferromagnetic state that was calculated, at 0 K. Its spins or orbitals then have less symmetry than the crystal, so the fit averages the force constants over their domains, and misses the harmonic forces by 1.7%. Heat that the spins carry is left out, and so is their scattering of phonons. That scattering would lower the lattice's part, above all where the spins are disordered. In our test at 300 K, MnF₂, MnO and MnTe, and NiO and Fe₂O₃ with a U, came out at 0.7 to 1.4 times their measured conductivities, but Cr₂O₃ at 3.4 times.", "The conductivity would be 8% higher without four-phonon scattering, and unchanged in the relaxation-time approximation.", "Our own correction for the longest sound waves, which phono3py's mesh samples poorly, gives 9% of the conductivity.", "The grains' walls are taken to scatter every phonon. The conductivity in grains includes 0.26 W/(m K) of tunnelling, which was calculated again with the walls' scattering added to the modes' widths. The values by axis within one grain include tunnelling.", "Tunnelling isn't calculated again for the mean values without four-phonon scattering and with one isotope of each element, but is held at 0.25 W/(m K).", "By the fitted force constants, the lowest optical mode at Γ is 86 cm⁻¹, moving the atoms mostly perpendicular to c, with 69% of its kinetic energy on Ba, 12% on Sb and 10% on O; and the lowest mode of the waves that double the cell, at L, is 29 cm⁻¹, moving the atoms mostly perpendicular to c, with 51% of its kinetic energy on Ba, 20% on O, 16% on Sb and 13% on Mo. Under 40 cm⁻¹ the fit can be off by tens of cm⁻¹, and can hide a weak instability. A mode can be low because its atoms are heavy, so these shares needn't show which atom is held most loosely.", "A separate calculation of its harmonic spectrum, by frozen waves, found no imaginary mode at its own wavevectors."]}, "run_times": {"this_property": ["Drawing of randomly displaced supercells: 2 s on 4 vCPUs (AMD EPYC).", "r²SCAN+U single point, 82 runs (spin-polarised): from 14 s (54 atoms, 6 k-points) to 2.1 min (90 atoms, 18 k-points) on 16 vCPUs, summing to 62 min.", "PBEsol+U single point, 4 runs (18 atoms, spin-polarised): from 9 s (24 k-points, light settings) to 18 s (36 k-points) on 4 vCPUs (AMD EPYC), summing to 52 s.", "PBEsol+U single point (18 atoms, 147 k-points, spin-polarised): 15 s on 16 vCPUs (AMD EPYC).", "PBEsol+U search for the lowest filling of the orbitals, 2 runs (18 atoms, 12 k-points, spin-polarised, light settings): 8 to 43 s each on 4 vCPUs (AMD EPYC).", "PBEsol+U relaxation (18 atoms, 36 k-points, spin-polarised, 5 steps): 11 s on 16 vCPUs (AMD EPYC).", "PBEsol+U single point with band energies, 3 runs (18 atoms, 147 k-points, spin-polarised): from 23 s (bands at 34 k-points) to 40 s (bands at 110 k-points) on 16 vCPUs (AMD EPYC), summing to 92 s.", "PBEsol+U DFPT permittivity and Born charges with their ground state (18 atoms, 72 k-points, further k-points of its own for the field's response, spin-polarised): 38 s on 16 vCPUs (AMD EPYC).", "phono3py and FourPhonon, phonon Boltzmann transport with three-phonon scattering and randomly sampled four-phonon processes, after a fit of force constants to given forces (9 atoms, 1,089 three-phonon q-points): 4.2 min on 16 vCPUs (AMD EPYC).", "Together these used 19 vCPU-hours."]}}